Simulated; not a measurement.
{"title": "Diffusion of Pt through HfC, by C vacancies", "series": ["Guests in HfC, on the C site", "Pt in conducting carbides, on a non-metal's site"], "method": "Plane-wave PAW DFT in our DFT code, in a neutral periodic cell of the ideal crystal, of fixed size, at 0 K, with no zero-point energy or spin–orbit coupling. The learned potential PET-OMat-S 1.0 proposed starting structures, and gives none of the values. r²SCAN relaxed them with quicker settings: a 2×2×2 k-mesh, a smearing of 0.2 eV, coarser grids, larger cores for a host's late metals, and plane waves that fade out around 390 eV. r²SCAN's energies are single points at those structures, on a 5×5×5 mesh (interpolated from a coarser one) with that cutoff at 570 eV and a search for lower electronic and magnetic states, and are extrapolated from a smearing of 0.1 eV to none. PBEsol, RPBE and optB86b-vdW gave single points on the coarse mesh, with spin only where r²SCAN has moments and with those structures stretched to each one's own lattice, and take r²SCAN's correction for the mesh.", "search": "The potential found 7 forms and tried 47 paths between them. r²SCAN then made 8 relaxations, screened the saddles that could matter by single points, and made 2 climbing-image elastic bands, from bent starts. No saddle's vibrations were calculated. The search allows one vacancy, within 6.0 Å of the guest, and at most one host atom on a wrong site, so it leaves out clusters of vacancies. This is diffusion through the perfect lattice, while in a real film grain boundaries are often much faster.", "definitions": "The migration barrier is the highest saddle of the lowest path found on which the guest can travel without end, over the defect's lowest form. The pair has to travel as a whole, so the vacancy must also get round the guest, or leave it and come back. A binding energy is positive where the two attract. The activation energies are the highest saddle over the lone guest on its site, with and without the cost of making the vacancy, and hold at low temperature while few guests are paired. But where a vacancy costs less than the binding energy, most guests on these sites are paired in equilibrium, so the one with equilibrium vacancies counts from the pair, and equals the migration barrier. Clusters aren't allowed for. A guest that prefers another sort of site has to pay that difference too. A removed host atom goes to a reservoir at either of two limits. Each is where the host meets that pure element (hexagonal close-packed Hf; diamond) or, if that comes first, where the other element's vacancies cost nothing. Each method has its own limits, which are named as in r²SCAN. These are outer bounds, which ignore antisites, the host's other compounds and any that the guest would form. A relaxation volume is by how much the defect would swell a free crystal, and directions are on the conventional cell's three axes.", "known_errors": "Against measurements, the main method's activation energies with equilibrium vacancies, taken at a pure element's chemical potential or midway between the two and not at these records' narrower limits, were 51% off on average (2.25 eV, and at worst 101% too high, for Mo in MoSi₂) for 10 cases in TiC, ZrC, NbC, NiAl, MoSi₂, TiSi₂, CoSi₂ and TiN, and 9 were too high. That misses our mark for the values. The other functionals erred alike. The cell's size and the search's limits explain a part. The rest, which wasn't tested, is probably that real samples are off stoichiometry, and diffuse by clusters of defects or along boundaries. So diffusion in a real film may be many decades faster. The barrier wasn't checked apart from the other terms. In tests, a final mesh 1.6 times as dense moved 9 barriers by 0.01 eV on average (0.4% of their size, and 0.03 eV at most), and 21 vacancies' formation energies by 0.03 eV on average (1.4% of their size, and 0.13 eV at most). Cells of twice the size moved 14 barriers by 0.09 eV on average (3.0% of their size, and 0.39 eV at most), and 12 vacancies' formation energies by 0.07 eV on average (2.3% of their size, and 0.29 eV at most). VASP in our DFT code's place moved 7 barriers by 0.01 eV on average (0.3% of their size, and 0.02 eV at most), and 4 vacancies' formation energies by 0.01 eV on average (0.3% of their size, and 0.02 eV at most). The search can miss a lower path or form. Of 53 routes that a test searched again, twice as hard and with other potentials, 4 ended with a saddle or a resting form over 0.1 eV lower, and 2 with one that much higher, by up to 23% of the barrier. Binding energies are less sure in proportion. The denser mesh moved 7 of them by 0.03 eV on average (9% of their size, and 0.06 eV at most), and the larger cells moved 10 by 0.04 eV (10%, and 0.14 eV at most).", "host": {"name": "HfC", "structure": "rock salt", "space_group": "Fm-3m (225)", "r²SCAN lattice constants, Å": [4.641, 4.641, 4.641], "r²SCAN bulk modulus, GPa": 245, "supercell": "128 sites, at least 13.13 Å from their images", "formation energy, eV per atom": {"r²SCAN": -1.14, "PBEsol": -1.0, "RPBE": -0.97, "optB86b-vdW": -1.05}, "r²SCAN mean Bader charges, e": {"Hf": 2.07, "C": -2.07}, "r²SCAN chemical potentials, in eV from the pure elements'": {"Hf-rich (where C vacancies cost nothing)": {"Hf": -0.84, "C": -1.44}, "C-rich": {"Hf": -2.28, "C": 0.0}}}, "values": {"migration barrier, eV": {"r²SCAN": 4.07, "PBEsol": 3.89, "RPBE": 3.69, "optB86b-vdW": 3.98}, "vacancy's formation energy, eV": {"against pure C": {"r²SCAN": 1.44, "PBEsol": 1.22, "RPBE": 1.12, "optB86b-vdW": 1.42}, "Hf-rich (where C vacancies cost nothing)": {"r²SCAN": 0.0, "PBEsol": 0.0, "RPBE": 0.0, "optB86b-vdW": 0.0}, "C-rich": {"r²SCAN": 1.44, "PBEsol": 1.22, "RPBE": 1.12, "optB86b-vdW": 1.42}}, "activation energy with equilibrium vacancies, eV": {"Hf-rich (where C vacancies cost nothing)": {"r²SCAN": 4.07, "PBEsol": 3.89, "RPBE": 3.69, "optB86b-vdW": 3.98}, "C-rich": {"r²SCAN": 5.32, "PBEsol": 4.86, "RPBE": 4.59, "optB86b-vdW": 5.16}}, "binding energy of the lowest pair, eV": {"r²SCAN": 0.2, "PBEsol": 0.25, "RPBE": 0.22, "optB86b-vdW": 0.23}, "activation energy at a fixed concentration of vacancies, eV": {"r²SCAN": 3.88, "PBEsol": 3.64, "RPBE": 3.47, "optB86b-vdW": 3.74}, "r²SCAN binding energy of a pair 5.68 Å apart, eV": 0.13, "the path's highest hop that moves the guest": {"in which": "the guest moves 3.05 Å", "its top over the lowest pair, eV": {"r²SCAN": 2.05, "PBEsol": 2.06, "RPBE": 1.93, "optB86b-vdW": 2.14}}, "directions": "That barrier is for travel in all three dimensions.", "agreement": "r²SCAN, PBEsol, RPBE and optB86b-vdW put the migration barrier from 3.69 to 4.07 eV, a spread of 9% of r²SCAN's value."}, "rates": {"about": "Each is log₁₀ of a rate in s⁻¹, as ν exp(−E/kT) with that functional's energy. ν is 12 THz, the frequency in a sine-shaped well of the limiting hop's r²SCAN height, length and mass. That leaves out the entropy and the number of equivalent hops, which can add two or more decades, and an error of 0.1 eV is 0.75 decades at 400 °C.", "one pair's passages over the highest saddle": {"100 °C": {"r²SCAN": -41.9, "PBEsol": -39.5, "RPBE": -36.8, "optB86b-vdW": -40.6}, "400 °C": {"r²SCAN": -17.4, "PBEsol": -16.1, "RPBE": -14.5, "optB86b-vdW": -16.7}, "800 °C": {"r²SCAN": -6.0, "PBEsol": -5.2, "RPBE": -4.2, "optB86b-vdW": -5.6}}}, "the lowest form, in r²SCAN": {"form": "The guest is on a site of C, 0.12 Å from its centre. Empty site: C (3.2 Å from the guest).", "guest's nearest atoms' distances, Å": {"Hf": [2.49, 2.49, 2.54, 2.54, 2.59, 2.59], "C": [3.23, 3.23, 3.24, 3.24]}, "guest's moment, μB": 0.0, "relaxation volume, Å³": 17.4, "atoms around the guest (x y z from it, Å)": "Hf 0.00 2.48 -0.20; Hf 0.00 -0.20 2.48; Hf -2.53 -0.09 -0.09; Hf 2.53 -0.09 -0.09; Hf 0.00 -0.09 -2.58; Hf 0.00 -2.59 -0.09; C 2.32 -0.08 2.25; C 2.32 2.25 -0.08; C -2.32 2.25 -0.08; C -2.32 -0.08 2.25; C 0.00 2.27 -2.40; C 0.00 -2.40 2.27; C -2.33 -2.41 -0.08; C -2.33 -0.08 -2.41; C 2.33 -0.08 -2.41; C 2.33 -2.41 -0.08; C 0.00 -2.41 -2.41"}, "the highest saddle, in r²SCAN": {"on a hop in which": "an atom of C moves 3.27 Å", "that atom's nearest atoms' distances, Å": {"Hf": [2.06, 2.07, 2.58, 2.59], "Pt": [2.15], "C": [2.65]}, "guest's nearest atoms' distances, Å": {"C": [2.15], "Hf": [2.51, 2.52, 2.53, 2.55, 2.56, 2.62]}, "guest's Bader charge, e": -1.34, "guest's Bader volume, Å³": 19.8, "guest's moment, μB": 0.0, "relaxation volume, Å³": 24.9, "atoms around the guest (x y z from it, Å)": "C 1.02 -1.59 -1.02; Hf 0.02 0.28 -2.50; Hf 2.50 0.28 -0.01; Hf -0.28 -2.50 0.30; Hf -2.55 0.17 0.06; Hf -0.05 0.17 2.55; Hf -0.03 2.62 0.05; C -2.33 0.15 -2.27; C -2.42 -2.19 0.04; C 2.28 0.14 2.34; C -0.03 -2.18 2.44; C 2.38 0.25 -2.37; C -2.37 0.16 2.38; C -0.02 2.48 -2.30; C 2.32 2.48 0.04; C -2.38 2.51 0.05; C -0.03 2.51 2.39"}, "path": {"about": "Energies here are r²SCAN's with the quicker settings, over form A, which is the lowest with the final ones. These hops can be repeated without end, and each round advances the guest by 1.64 Å along [1 0 1] on average.", "forms": {"A": {"energy, eV": 0.0, "form": "The guest is on a site of C, 0.12 Å from its centre. Empty site: C (3.2 Å from the guest)."}}, "hops": [{"from": "A", "to": "A", "in which": "an atom of C moves 3.27 Å", "top, eV": 3.99}, {"from": "A", "to": "A", "in which": "the guest moves 3.05 Å", "top, eV": 1.97}]}, "run_times": ["r²SCAN relaxation of the perfect supercell, in our DFT code (128 atoms): 133 s on 16 vCPUs (AMD EPYC).", "r²SCAN single points at the full cutoff, on the fine mesh with a search for lower electronic states, and on the coarse mesh, in our DFT code, 7 runs (127 to 128 atoms): 47 to 114 s each on one H100.", "single points in PBEsol, RPBE, optB86b-vdW, in our DFT code, 4 runs (127 to 128 atoms): 12 to 30 s each on one H100.", "relaxations of a reference crystal or molecule in each functional, in our DFT code, 8 runs (1 to 8 atoms): 9 to 38 s each on 8 vCPUs (AMD EPYC, AMD EPYC 9755).", "a search for forms and paths with the learned potential PET-OMat-S 1.0, which only proposes structures (127 atoms): 478 s on 8 vCPUs (Intel Xeon).", "a stretch of the search for the lowest path, which is many r²SCAN relaxations and elastic bands, in our DFT code (127 atoms): 81 s on one H100.", "a search for single sites' forms with the learned potential PET-OMat-S 1.0, which only proposes structures, 2 runs (127 to 128 atoms): 62 to 535 s each on 4 vCPUs (AMD EPYC).", "r²SCAN relaxations of one site, in our DFT code, 2 runs (127 to 128 atoms): 105 to 186 s each on 8 vCPUs (AMD EPYC, AMD EPYC 9755)."]}